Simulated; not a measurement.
{"formula": "Au11Bi3", "space_group": "Immm", "property": "optical response and colour of a metal", "method": {"name": "r²SCAN", "program": "dft", "known_error": "In our tests on 21 metals, its reflectance near 633 nm missed the measured one by 4 percentage points in the median, but by 19 to 28 in copper, TiN and AuAl₂, and in an earlier test by 38 in VN."}, "notes": ["The spectrum is that of independent particles, without local fields or spin–orbit coupling. The free electrons' damping isn't calculated, but taken as 0.1 eV. The transitions between bands are smeared by 0.1 eV, and their lifetimes, which would smooth peaks and dips, are left out.", "A reflectance is a flat surface's at normal incidence, and the colour is that of its mirror reflection in daylight. They and ε are means over polarisations. The film is free-standing and has that mean ε, and the sunlight is AM1.5G. The sphere is far smaller than the wavelength, and a value for a range is a mean over photon energy.", "r²SCAN puts the filled d bands of Au too high, so any transitions from them begin too low, in a true metal by some tenths of an eV.", "The lowest plasmon is taken as the first energy at which ε₁ rises through zero with an ε₂ under 2, or under 5 if that zero is sharp. The strongest peak of energy loss can lie far higher. Over 8 eV ε₁ often grazes zero, so the plasmon can be many eV wide, and another zero could have counted. Its energy hasn't been tested against measurement."], "structure": {"cell": {"a": 4.188, "b": 11.29, "c": 12.229}, "sites": [["Au", "2a", 0, 0, 0], ["Au", "4h", 0, 0.3342, 0.5], ["Au", "8l", 0, 0.1276, 0.3717], ["Au", "8l", 0, 0.2054, 0.1568], ["Bi", "2d", 0.5, 0, 0.5], ["Bi", "4j", 0.5, 0, 0.2042]], "relaxed_in": "r²SCAN", "starting_structure": "a calculated one from the Alexandria database"}, "values": {"unscreened_plasma_energy_of_free_electrons_eV": 4.19, "least_unscreened_plasma_energy_over_polarisations_eV": 3.68, "polarisation_of_plasmon_and_onset": "along a", "lowest_plasmon_eV": 10.37, "interband_onset_eV": null, "reflectance_percent": {"450 nm": 62, "550 nm": 69, "633 nm": 70, "650 nm": 70}, "permittivity_at_633_nm": {"ε1": -15, "ε2": 25}, "interband_ε2": {"0.5 eV": 111, "0.75 eV": 83, "1 eV": 58, "1.25 eV": 48, "1.5 eV": 39, "2 eV": 24, "3 eV": 12, "5 eV": 5.8}, "plasmonic_quality_−ε1/ε2_at_633_nm": 0.59, "colour_CIELAB": {"L*": 86, "a*": -1, "b*": 5, "C*": 5}, "sunlight_absorbed_by_an_opaque_piece_percent": 30, "daylight_through_a_10_nm_film_percent": 19, "width_of_hyperbolic_range_eV": 0.0, "absorption_of_a_small_sphere_in_water_um2_per_um3": {"400 to 700 nm": 14, "700 to 1350 nm": 3.1}, "mean_interband_ε2_from_800_to_2500_nm": 65}, "ground_state": {"method": "r²SCAN", "program": "dft", "energy_above_hull_meV_per_atom": 70, "magnetic_order": "none"}, "notes_on_the_results": {"notes": ["The free electrons' plasma energy is 4.19 eV (5.0 along a, 3.7 along b and 3.8 along c). The plasmon is given for light polarised along a, where the crystal conducts best. With the transitions between bands, the lowest plasmon lies at 10.37 eV, where that polarisation's ε₁ rises through zero and ε₂, with the free electrons' part, is 1.8.", "For light polarised along a, the ε₂ of the transitions between bands is already over 1 at 0.3 eV, the lowest energy that is looked at, so no onset is given. A clear window, in which it stays under 1 just above the plasmon, is looked for only where the plasmon lies under 5 eV.", "At 633 nm, depending on the polarisation, it reflects 70% along a, 66% along b and 73% along c, a contrast of 7 points.", "The absorption of a small sphere of it in water has no strong, clear peak between 0.5 and 5 eV, but rises to 91 μm² per μm³ by 5 eV. The sphere's plasmon needs ε₁ near −3.5 and a small ε₂."]}, "run_times": {"this_property": ["r²SCAN single point with independent-particle optics (14 atoms, 216 k-points, 108-point k-mesh for the optics, 211 bands, k·p interpolation between the k-points): 3.8 min on 4 vCPUs (Intel Xeon)."]}}